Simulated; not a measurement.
{"formula": "As2TeSe2", "space_group": "C2/m", "property": "point defect", "of": {"defect": "Te on Se's site", "site": ["Se", "4i", 0.1373, 0, 0.9653]}, "method": {"name": "r²SCAN+rVV10 supercell at one k-point, searched from several starting structures in PBEsol, corrected for its size, and set against HSE06's band edges, with the energies from a larger supercell of 100 atoms at four k-points", "program": "VASP 6.6.1, with our DFT code for the band edges and the permittivity, and pydefect 0.10.1 for the correction", "known_error": "This sort of defect wasn't checked systematically, but donors' levels deeper than 0.1 eV were 0.4 eV from measured ones on average, and anion vacancies' 0.6 eV; formation energies were 0.5 eV off for Schottky and Frenkel pairs, nearly all in halides, and a like calculation of neutral oxygen vacancies was 0.8 eV off; those tests had no larger supercell."}, "notes": ["Charges from +2 to −2 were calculated, in a supercell of 50 atoms whose images lie 9.5 Å apart. There, at one mean-value k-point, away from Γ, VASP relaxed 16 defect structures with PBEsol, and then, with r²SCAN+rVV10, the best at each charge that the defect held. A relaxation stops, often at its first step in the second functional, once it is predicted to gain under 4 meV more in the first or 8 meV in the second, and that gain is counted. One that runs out of steps may have up to 50 meV left. The size correction (after Kumagai and Oba) uses a static permittivity of 16 to 173 by axis. Of two sites it is on the one that is lowest at a charge of 0, by 0.01 eV in PBEsol. Its other charges were started only there, and on another site its levels may differ.", "An electron that might trap itself beside it wasn't sought. Only the nearest neighbours are listed, so longer bonds may be left out.", "The remaining notes are on the crystal's structure and ground state.", "Without spin–orbit coupling, a narrow gap in r²SCAN+rVV10 of a compound of Sb, Te, Hg or Tl can be too wide as well as too narrow."], "structure": {"cell": {"a": 14.327, "b": 3.842, "c": 9.507, "beta": 94.86}, "sites": [["As", "4i", 0.1178, 0, 0.4333], ["As", "4i", 0.2952, 0, 0.8632], ["Te", "4i", 0.4738, 0, 0.7213], ["Se", "4i", 0.1373, 0, 0.9653], ["Se", "4i", 0.2662, 0, 0.3298]], "relaxed_in": "r²SCAN+rVV10", "starting_structure": "a calculated one, made by putting other elements into a structure from the Materials Project or the Crystallography Open Database and relaxing it with the learned potential PET-OMat"}, "values": {"host_band_gap_eV": 1.0, "stable_charges": [0], "transition_levels": [], "formation_energy_with_fermi_level_at_valence_band_top_eV": {"0": -0.01}, "formation_energy_with_fermi_level_in_mid_gap_eV": -0.01, "growth_for_these_energies": {"favours_the_defect": "most", "chemical_potentials_from_elements_at_0_K_eV": {"Te": 0.0, "Se": -0.22}, "in_equilibrium_with": ["solid As₂Se₃ from the Materials Project", "solid As₂Te₃ from the Materials Project"]}}, "ground_state": {"method": "r²SCAN+rVV10", "program": "our DFT code", "energy_above_hull_meV_per_atom": 2, "magnetic_order": "none"}, "notes_on_the_results": {"notes": ["Aligned by the mean electrostatic potential, HSE06's valence-band top lies 0.13 eV below r²SCAN+rVV10's, and its conduction-band bottom 0.15 eV above r²SCAN+rVV10's, whose gap is 0.71 eV with the supercell's settings. These values leave out spin–orbit coupling, which narrows the ground state's gap by 0.06 eV. Unless it is said below, a deep level stays put while those edges move, so its depth changes by that edge's shift.", "With r²SCAN+rVV10, VASP also relaxed the states that the first supercell counted, and that come within 1 eV of being stable, in a larger supercell, of 100 atoms whose images lie 14.3 Å apart, and corrected them likewise. That changed their energies by −0.09 eV at 0. Those relaxations had one k-point, and the energies are from a last single point on a shifted 2×2×2 mesh, which is four k-points. In the first supercell the perfect crystal's atoms relaxed by 0.18 Å (root mean square) from the structure that gives its band edges, and in the larger by only 0.01 Å. So the first move is taken to be an artefact of that cell's one k-point, and those changes include undoing it. The search for the defect's site and structures, and for the charges that it holds, was made in the first cell, so a lower site or state may have been missed, and the bond lengths that are given here are rough. The results include those changes, while the structures and the energy of any state that wasn't run there are the first cell's. Counting from the valence-band top, the first cell alone gave no level in the gap.", "The defect is neutral at every Fermi level, with no level in the gap.", "At a charge of 0, it has 3 As at 2.72 to 2.79 Å, where Se had 3 As at 2.54 to 2.65 Å.", "These energies put the crystal 2 meV per atom above its competing phases of other formulas, which is within the functional's error, so it is taken as level with them, which narrows the chemical potentials' range or fixes them.", "When neutral it costs about nothing, so it mixes freely with the host."]}, "run_times": {"this_property": ["Our DFT code, r²SCAN single point, 2 runs (10 atoms): 8 s (40 k-points) and 13 s (144 k-points) on 4 vCPUs (AMD EPYC).", "Our DFT code, r²SCAN single point with band energies (10 atoms, 108 k-points, bands at 158 k-points): 12 s on 16 vCPUs (AMD EPYC).", "Our DFT code, r²SCAN single point with band energies, 4 runs (10 atoms): from 11 s (108 k-points, bands at 11 k-points) to 17 s (80 k-points, bands at 4 k-points) on 4 vCPUs (AMD EPYC), summing to 56 s.", "Our DFT code, HSE06 single point with band energies (10 atoms, 60 k-points, bands at 8 k-points): 3.5 min on 16 vCPUs (AMD EPYC).", "Our DFT code, r²SCAN DFPT Γ-point phonons, permittivity and Born charges with their ground state (10 atoms, 108 k-points, further k-points of its own for the field's response): 2.0 min on 16 vCPUs (AMD EPYC).", "Our DFT code, r²SCAN DFPT Γ-point phonons with their ground state (10 atoms, 432 k-points): 2.4 min on 16 vCPUs (AMD EPYC).", "pydefect, finite-size charge corrections, 14 runs: 2 to 4 s each on 4 vCPUs (Intel Xeon), summing to 40 s.", "Its runs, timed or not, include those on the perfect crystal, and any on an element, but not those behind its hull of competing phases."]}}